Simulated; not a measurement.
{"formula": "Na5CuAs2", "space_group": "P6_3/mmc", "property": "band gap", "method": {"name": "HSE06, without phonons or spin–orbit coupling, but for the values that name the coupling", "program": "dft", "known_error": "In our tests on 80 compounds of Cu or Ag, HSE06 missed the measured gap by 0.35 eV on average, and was usually too narrow."}, "structure": {"cell": {"a": 5.051, "c": 17.265}, "sites": [["Na", "2c", "1/3", "2/3", 0.25], ["Na", "4e", 0, 0, 0.1413], ["Na", "4f", "1/3", "2/3", 0.0518], ["Cu", "2d", "1/3", "2/3", 0.75], ["As", "4f", "1/3", "2/3", 0.6186]], "relaxed_in": "r²SCAN", "starting_structure": "a calculated one, made by putting other elements into a structure from the Materials Project or the Crystallography Open Database and relaxing it with the learned potential PET-OMat"}, "values": {"band_gap_eV": 0.93, "gap_type": "direct", "valence_top_at": "Γ", "conduction_bottom_at": "Γ", "least_direct_gap_eV": 0.93, "band_gap_with_spin_orbit_eV": 0.85}, "ground_state": {"method": "r²SCAN", "program": "dft", "energy_above_hull_meV_per_atom": 19, "band_gap_eV": 0.75, "magnetic_order": "none"}, "notes_on_the_results": {"notes": ["The gap with spin–orbit coupling is HSE06's, less the 0.08 eV that the coupling takes from the gap in r²SCAN on this structure."]}, "run_times": {"this_property": ["HSE06 single point with band energies (16 atoms, 54 k-points, bands at 2 k-points): 42 s on 16 vCPUs (Intel Xeon).", "r²SCAN+SOC single point with band energies (16 atoms, 54 k-points, with a search for the band edges over many further k-points): 19 s on 16 vCPUs (Intel Xeon).", "Together these used 16 vCPU-minutes.", "Of these, the runs added for a study of the band edges with spin–orbit coupling (methods run: r²SCAN+SOC) used 5.1 vCPU-minutes.", "A calculation may also rest on runs that weren't added for it."]}}